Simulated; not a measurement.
{"formula": "Co6GeB2", "space_group": "Immm", "property": "plasma frequency and Fermi velocity", "method": {"name": "r²SCAN", "program": "The DFT code and BoltzTraP2 26.3.1", "known_error": "In our tests on 28 metals, its plasma frequencies missed the measured ones by 13% in the median and were mostly too high, most of all in the magnets Fe and FeSn, at 1.7 and 2.6 times the measured."}, "notes": ["BoltzTraP2 interpolated the bands from 3736 irreducible k-points. The sums over the Fermi surface are at 300 K, without spin–orbit coupling. The plasma frequency is Drude's, unscreened. All electrons are taken to have one mean free path λ, which isn't calculated. Correlations that make electrons heavier are left out.", "These are the figures of the magnetic order that is given, and can change much with that order.", "The remaining notes are on the crystal's structure and ground state.", "r²SCAN puts the magnetic metals Cr, Fe and Co too low in energy beside many of their compounds, so one that has been made can seem unstable, most of all where that element is among its competing phases.", "r²SCAN can give a metal moments that are too large, or that the real one lacks, and can choose the wrong order."], "structure": {"cell": {"a": 6.674, "b": 6.845, "c": 7.577}, "sites": [["Co", "8l", 0, 0.2045, 0.239], ["Co", "8m", 0.304, 0, 0.318], ["Co", "8n", 0.2944, 0.19, 0], ["Ge", "2a", 0, 0, 0], ["Ge", "2c", 0.5, 0.5, 0], ["B", "4g", 0, 0.3555, 0], ["B", "4j", 0.5, 0, 0.1175]], "relaxed_in": "r²SCAN", "starting_structure": "a calculated one from the Alexandria database"}, "values": {"plasma_frequency_eV": 3.16, "rms_fermi_velocity_1e5_m_per_s": 2.32, "resistivity_times_mean_free_path_1e-16_ohm_m2": 15.0, "lowest_plasma_frequency_eV": 2.92, "highest_plasma_frequency_eV": 3.38, "resistivity_times_mean_free_path_along_best_axis_1e-16_ohm_m2": 14.2, "resistivity_times_mean_free_path_along_worst_axis_1e-16_ohm_m2": 16.1, "spin_polarisation_of_current_percent": 67}, "ground_state": {"method": "r²SCAN", "program": "dft", "energy_above_hull_meV_per_atom": 64, "magnetic_order": "ferromagnetic"}, "notes_on_the_results": {"notes": ["The plasma frequency is 3.38 eV along b, 3.17 along c and 2.92 along a, with a root mean square of 3.16.", "The resistivity times λ is 14.2 × 10⁻¹⁶ Ω m² along b, 14.9 along c and 16.1 along a, with a harmonic mean of 15.0.", "The mean plasma frequency is 2.89 eV for the majority spin and 1.28 eV for the minority spin, which add in squares. In these sums the two spins have 0.20 and 0.48 states per eV and atom, with root-mean-square velocities of 3.87 and 1.13 × 10⁵ m/s. With one relaxation time, the current's spin polarisation is 67%, in favour of the majority spin."]}, "run_times": {"this_property": ["r²SCAN single point with band energies (18 atoms, 8×8×8 k-mesh, bands at 77 k-points, spin-polarised): 35 s on 16 vCPUs (AMD EPYC).", "BoltzTraP2, band interpolation and Boltzmann transport, 4 runs (18 atoms): from 9 s (20 bands, 77 irreducible k-points) to 19 s (19 bands, 1,331 irreducible k-points) on 4 vCPUs (AMD EPYC), summing to 53 s.", "BoltzTraP2, band interpolation and Boltzmann transport (18 atoms, 20 bands, 3,736 irreducible k-points): 62 s on 32 vCPUs (AMD EPYC).", "r²SCAN single point with band energies, 28 runs (18 atoms, 8×8×8 k-mesh, spin-polarised): from 37 s (bands at 160 k-points) to 74 s (bands at 311 k-points) on 16 vCPUs (AMD EPYC), summing to 25 min.", "Together these used 7.4 vCPU-hours."]}}